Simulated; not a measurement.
{"formula": "MnTaNbO6", "space_group": "P2_12_12", "property": "Bader charges", "method": {"name": "r²SCAN+U (U = 1.7 eV on Mn), with Bader's analysis of the density", "program": "our DFT code", "known_error": "In our tests on over 100 crystals, our DFT code's and VASP's mean charges of an element differed by 0.01 e in the median, and by about 0.3 e at most, in perchlorates, where our DFT code's match a calculation with all the electrons."}, "notes": ["Sites are numbered by element in the order of the structure's list, and are given only where an element's atoms differ by 0.05 e or more.", "A Bader charge is not an oxidation state: in a salt it's usually smaller, and in an alloy it also counts how the atoms share the space.", "Our own script averages the atoms' charges, and gives any maximum of the density on a bond between two like atoms of a non-metal or metalloid to those atoms.", "The values leave out spin–orbit coupling.", "The remaining notes are on the crystal's structure and ground state.", "In our tests on oxides of divalent Mn or Ni, the gap in r²SCAN with a U was mostly too narrow, by up to 1.8 eV.", "r²SCAN+U can choose the wrong magnetic order, or give one to a crystal that really has none."], "structure": {"cell": {"a": 5.086, "b": 14.456, "c": 5.786}, "sites": [["Mn", "2a", 0, 0, 0.069], ["Mn", "2b", 0, 0.5, 0.5806], ["Ta", "4c", 0.0115, 0.3368, 0.0742], ["Nb", "4c", 0.0118, 0.1612, 0.5677], ["O", "4c", 0.1548, 0.4178, 0.8695], ["O", "4c", 0.1542, 0.0815, 0.3647], ["O", "4c", 0.1587, 0.7436, 0.3774], ["O", "4c", 0.1647, 0.7549, 0.8788], ["O", "4c", 0.1903, 0.4008, 0.351], ["O", "4c", 0.19, 0.0991, 0.8469]], "relaxed_in": "r²SCAN+U (U = 1.7 eV on Mn)", "starting_structure": "a calculated one from the Materials Project"}, "values": {"mean_charges_e": {"Mn": 1.63, "Ta": 2.99, "Nb": 2.84, "O": -1.24}, "charges_of_unlike_sites_e": {"O1": -1.22, "O2": -1.16, "O3": -1.27, "O4": -1.3, "O5": -1.24, "O6": -1.26}, "mean_basin_volumes_Å3": {"Mn": 9.7, "Ta": 9.3, "Nb": 9.3, "O": 13.0}}, "ground_state": {"method": "r²SCAN+U", "program": "our DFT code", "energy_above_hull_meV_per_atom": 0, "magnetic_order": "ferrimagnetic"}, "notes_on_the_results": {"notes": ["The remaining notes are on the crystal's structure and ground state.", "Its opposed Mn moments are equal, as in an antiferromagnet, and it counts as ferrimagnetic only because no symmetry relates their sites."]}, "run_times": {"this_property": ["Our DFT code, r²SCAN+U single point with Bader charges (36 atoms, 100 k-points, spin-polarised): 73 s on 16 vCPUs (AMD EPYC)."]}}